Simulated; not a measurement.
{"formula": "Ca4ZrNb3N8", "space_group": "R-3m", "property": "orbital make-up of the electronic states", "method": {"name": "r²SCAN, with Löwdin's projections of the states", "program": "our DFT code", "known_error": "In our tests on 61 crystals, our DFT code and VASP agreed within 0.05 eV on a centre and 1 point on a share nine times in ten, but another choice of orbitals often changes a share by 10 to 60% of itself, and typically moves a centre by 0.1 eV, or by 0.3 for an early metal's d and 0.7 for a metal's p."}, "notes": ["Our DFT code projects the states on free atoms' orbitals, made orthogonal by Löwdin's method, and our own script averages over energy, so counts and shares are approximate.", "A shell's centre is the mean energy of the middle 80% of its filled states, over all its element's atoms, and its marks are the means around their 10% and 90% points. Its count includes its share of the bonds, so a formally empty shell has one too.", "What a shell has below the lowest energy that is counted, as in the 2s bands of N, O and F, is left out, so its count can be short.", "Energies are from the Fermi level, and states are counted down to −12 eV. A shell may have gaps between its marks, so its centre is a mean and needn't be a level. Weight in a distant band can pull a mark far out, and the centre too.", "Densities of states are of both spins, and are converged to about 5%, except beside narrow peaks and in dips. Those at the Fermi level are averaged over about 0.1 eV, so beside a steep edge they take in its tail.", "The rest of the states lies in shells that aren't named, such as most elements' outer s, or in no orbital, as between the atoms. Most metals' empty p shells aren't projected on, so their neighbours' counts and shares take in part of that weight.", "The empty d shell of Ca is projected on for the shares, and not for the counts.", "The d shell of Ca is wide enough to take in part of the neighbours' states, so its weight at the Fermi level can be too high."], "structure": {"cell": {"a": 6.413, "c": 16.663}, "sites": [["Ca", "3a", 0, 0, 0], ["Ca", "9e", 0.5, 0, 0], ["Zr", "3b", 0, 0, 0.5], ["Nb", "9d", 0.5, 0, 0.5], ["N", "6c", 0, 0, 0.2382], ["N", "18h", 0.1633, 0.8367, 0.0953]], "relaxed_in": "r²SCAN", "starting_structure": "a calculated one from the Alexandria database"}, "values": {"filled_shells": {"Zr 4d": {"electrons_per_atom": 2.2, "centre_eV": -4.56, "lower_mark_eV": -6.0, "upper_mark_eV": -1.8}, "Nb 4d": {"electrons_per_atom": 3.1, "centre_eV": -4.45, "lower_mark_eV": -6.1, "upper_mark_eV": -0.6}, "N 2p": {"electrons_per_atom": 4.3, "centre_eV": -4.21, "lower_mark_eV": -5.8, "upper_mark_eV": -2.7}}, "states_at_the_fermi_level_per_eV_per_atom": 0.31, "mean_states_per_eV_per_atom_in_ranges_from_the_fermi_level": {"−1.5 to 0 eV": 0.13, "−0.3 to 0 eV": 0.26, "0 to 0.3 eV": 0.34, "0 to 1.5 eV": 0.36}, "shares_at_the_fermi_level_percent": {"Nb 4d": 54, "N 2p": 22, "Ca 3d": 13, "Zr 4d": 7, "the rest": 4}, "states_at_the_fermi_level_per_eV_per_atom_of_its_element": {"Ca 3d": 0.16, "Zr 4d": 0.33, "Nb 4d": 0.88, "N 2p": 0.13}}, "ground_state": {"method": "r²SCAN", "program": "our DFT code", "energy_above_hull_meV_per_atom": 22, "magnetic_order": "none"}, "notes_on_the_results": {"notes": ["Within 1.5 eV of the Fermi level the density of states, per eV and atom and averaged over about 0.1 eV, is highest (0.51) at +0.50 eV. Unaveraged, it is under 0.002, as in a gap or a very light band, from about −1.83 to −1.48 eV."]}, "run_times": {"this_property": ["Our DFT code, r²SCAN single point with density of states, 2 runs (16 atoms, 7×7×7 k-mesh, 13×13×13 k-mesh for the density of states): 25 to 28 s each on 16 vCPUs (AMD EPYC).", "Of these, the runs added for the analysis of the shells (methods run: r²SCAN) used 6.7 vCPU-minutes.", "Of these, the runs added for the analysis of the Fermi level (methods run: r²SCAN) used 7.5 vCPU-minutes.", "A calculation may also rest on runs that weren't added for it."]}}